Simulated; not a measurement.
{"formula": "CsScGe2Br8", "space_group": "P-3", "property": "band gap", "method": {"name": "HSE06, without phonons or spin–orbit coupling, but for the values that name the coupling", "program": "dft", "known_error": "In our tests on 31 oxides and halides of Zn, Cd, Ga, In, Ge, Sn or Sb, HSE06's gap was nearly always narrower than the measured one, by 0.55 eV on average."}, "notes": ["HSE06's band edges were sought on its k-mesh, at points where the ground state's bands lie at or near their edges, and where its own levels pointed to a narrower gap. So a place that symmetry doesn't fix is usually taken from those bands, and is only rough.", "Coordinates of k are in the reciprocal axes of the conventional cell."], "values": {"band_gap_eV": 3.45, "gap_type": "indirect", "valence_top_at": "near k = (0.24, −0.06, 0.45)", "conduction_bottom_at": "L", "least_direct_gap_eV": 3.59, "least_direct_gap_at": "near k = (0.3, −0.06, 0.4)", "band_gap_with_spin_orbit_eV": 3.42}, "structure": {"cell": {"a": 7.034, "c": 9.008}, "sites": [["Cs", "1a", 0, 0, 0], ["Sc", "1b", 0, 0, 0.5], ["Ge", "2d", "1/3", "2/3", 0.3317], ["Br", "2d", "1/3", "2/3", 0.0628], ["Br", "6g", 0.0648, 0.3343, 0.669]], "relaxed_in": "r²SCAN+rVV10", "starting_structure": "a calculated one from the Alexandria database"}, "ground_state": {"method": "r²SCAN+rVV10", "program": "dft", "energy_above_hull_meV_per_atom": 34, "band_gap_eV": 2.75, "magnetic_order": "none"}, "notes_on_the_results": {"notes": ["The gap with spin–orbit coupling is HSE06's, less the 0.03 eV that the coupling takes from the gap in r²SCAN on this structure."]}, "run_times": {"this_property": ["HSE06 single point with band energies (12 atoms, 24 k-points, bands at 2 k-points): 14 s on 16 vCPUs (AMD EPYC).", "r²SCAN single point, 2 runs (12 atoms): 13 s (24 k-points) and 20 s (108 k-points) on 4 vCPUs (Intel Xeon).", "r²SCAN single point with band energies, 2 runs (12 atoms, 24 k-points): 20 s (bands at 45 k-points) and 21 s (bands at 32 k-points) on 4 vCPUs (Intel Xeon).", "r²SCAN single point with band energies (12 atoms, 24 k-points, bands at 51 k-points): 10 s on 16 vCPUs (Intel Xeon).", "r²SCAN+SOC single point with band energies (12 atoms, 24 k-points, with a search for the band edges over many further k-points): 17 s on 16 vCPUs (Intel Xeon).", "Together these used 16 vCPU-minutes.", "Of these, the runs added for a study of the band edges with spin–orbit coupling (methods run: r²SCAN, r²SCAN+SOC) used 12 vCPU-minutes.", "A calculation may also rest on runs that weren't added for it."]}}